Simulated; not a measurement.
{"formula": "Ag5Au4Sb", "space_group": "P-1", "property": "relaxed structure and formation energy", "method": {"name": "r²SCAN", "program": "dft", "known_error": "On alloys and other crystals with few anions or none in our tests, it missed measured formation enthalpies by 0.05 eV per atom and volumes by 1.5% on average. Its competing phases and elements may have used any of our builds. Put on one zero, their energies agreed within 0.13 meV per atom in nine of ten, but about one magnetic run in fifty ended in another state."}, "notes": ["A learned potential took the relaxation's first steps, and DFT finished it. No distortion of lower symmetry was looked for, except any that an order of spins or orbitals brings, so the crystal may be unstable against one.", "The values with spin–orbit coupling rest on a further run, with no atom moved. All the others leave it out.", "The hull is built from a list of measured and predicted phases of these elements, in the same method. Most of those were relaxed by a learned potential and then loosely by DFT, which in a few left the potential's cell as it was.", "In our tests the cohesive energies of 22 transition metals missed by 0.4 eV per atom on average, and a compound carries its elements' errors in proportion.", "The states at the Fermi level are averaged over about 0.1 eV.", "A label such as Ag1 counts that element's sites, in the structure's order.", "The formation energy is relative to fcc Ag, fcc Au and rhombohedral Sb.", "Our list of phases has no other structure of this formula, so none was compared."], "structure": {"cell": {"a": 5.065, "b": 5.921, "c": 6.591, "alpha": 76.58, "beta": 75.23, "gamma": 74.45}, "sites": [["Ag", "1a", 0, 0, 0], ["Ag", "2i", 0.2043, 0.2966, 0.5934], ["Ag", "2i", 0.4056, 0.0956, 0.2029], ["Au", "2i", 0.2003, 0.8047, 0.5963], ["Au", "2i", 0.3946, 0.6078, 0.2046], ["Sb", "1c", 0, 0.5, 0]], "relaxed_in": "r²SCAN", "before_relaxation": {"source": "a calculated one from the Alexandria database", "space_group": "P-1", "cell": {"a": 5.149, "b": 5.946, "c": 6.677, "alpha": 76.66, "beta": 74.9, "gamma": 73.81}, "sites": [["Ag", "1a", 0, 0, 0], ["Ag", "2i", 0.2034, 0.2981, 0.5942], ["Ag", "2i", 0.4063, 0.0967, 0.203], ["Au", "2i", 0.1996, 0.8039, 0.5953], ["Au", "2i", 0.3956, 0.6059, 0.2032], ["Sb", "1c", 0, 0.5, 0]]}}, "values": {"formation_energy_eV_per_atom": -0.021, "energy_above_hull_meV_per_atom": 49, "cohesive_energy_eV_per_atom": 3.08, "band_gap_eV": 0.0, "states_at_fermi_level_per_eV_per_atom": 0.24, "unenhanced_sommerfeld_coefficient_mJ_per_K2_per_mol_of_atoms": 0.58, "density_g_per_cm3": 13.27, "volume_Å3_per_atom": 18.13, "magnetic_order": "none", "formation_energy_with_spin_orbit_eV_per_atom": -0.015, "band_gap_with_spin_orbit_eV": 0.0, "states_at_fermi_level_with_spin_orbit_per_eV_per_atom": 0.25, "dimensions_of_bonding": 3, "is_polar": false, "nearest_neighbours_Å": {"Ag–Au": 2.88, "Ag–Ag": 2.92, "Au–Sb": 2.95}, "neighbours": {"Ag1": "6 Ag (2 at 2.93 and 4 at 2.95 Å), 4 Au (2 at 2.94 and 2 at 2.98 Å) and 2 Sb at 2.96 Å [cuboctahedron]", "Ag2": "7 Au at 2.90 to 3.01 Å, 4 Ag (2 at 2.92, 1 at 2.95 and 1 at 2.98 Å) and 1 Sb at 3.02 Å [cuboctahedron]", "Ag3": "6 Au at 2.88 to 3.02 Å, 5 Ag at 2.92 to 2.98 Å and 1 Sb at 3.00 Å [cuboctahedron]", "Au1": "8 Ag at 2.88 to 3.01 Å, 3 Au (1 at 2.91, 1 at 2.92 and 1 at 3.02 Å) and 1 Sb at 2.96 Å [cuboctahedron]", "Au2": "7 Ag at 2.90 to 3.02 Å, 3 Au (1 at 2.91, 1 at 3.02 and 1 at 3.07 Å) and 2 Sb at 2.95 and 2.98 Å [cuboctahedron]", "Sb": "6 Au (2 at 2.95, 2 at 2.96 and 2 at 2.98 Å) and 6 Ag (2 at 2.96, 2 at 3.00 and 2 at 3.02 Å) [cuboctahedron]"}, "lowest_mixture_of_other_formulas": [{"formula": "Ag4Au3", "space_group": "Immm", "share_of_atoms": 0.77, "formation_energy_eV_per_atom": -0.074, "structure_is_from": "Alexandria"}, {"formula": "AuSb2", "space_group": "Pa-3", "share_of_atoms": 0.15, "formation_energy_eV_per_atom": -0.059, "structure_is_from": "the Materials Project"}, {"formula": "Ag3Au", "space_group": "Pm-3m", "share_of_atoms": 0.08, "formation_energy_eV_per_atom": -0.059, "structure_is_from": "the Materials Project"}], "energy_above_that_mixture_meV_per_atom": 49}, "notes_on_the_results": {"notes": ["No lower state came from starting with parallel spins."]}, "run_times": {"relaxation_and_ground_state": ["The learned potential PET-MAD, first guess at the structure, which DFT may not use (10 atoms): 11 s on 4 vCPUs (AMD EPYC).", "r²SCAN single point (10 atoms, 60 k-points, spin-polarised): 38 s on 4 vCPUs (Intel Xeon).", "r²SCAN single point, 4 runs (10 atoms): from 5 s (210 k-points, light settings) to 41 s (560 k-points) on 16 vCPUs, summing to 97 s.", "r²SCAN relaxation (10 atoms, 240 k-points, 5 steps): 43 s on 16 vCPUs (Intel Xeon).", "r²SCAN single point with band energies (10 atoms, 240 k-points, bands at 634 k-points): 60 s on 16 vCPUs (Intel Xeon).", "r²SCAN single point with density of states (10 atoms, 120 k-points, 960-point k-mesh for the density of states): 30 s on 16 vCPUs (Intel Xeon).", "r²SCAN+SOC single point with density of states (10 atoms, 120 k-points, 960-point k-mesh for the density of states): 2.0 min on 16 vCPUs (Intel Xeon).", "Together these used 97 vCPU-minutes."]}}